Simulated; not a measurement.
{"material": "amorphous SiO₂/largely crystalline HfO₂ with an oxide layer of 50% Mg and 50% Sr", "family": "dipole layers between amorphous silica and largely crystalline hafnia", "design": {"dopant": "Mg", "codopant": "Sr", "share": 50}, "added_cations_1e14_per_cm2": {"Mg": 3.63, "Sr": 3.63}, "method": "Learned potentials made this structure. NEP89 quenched the two films, and PET-MAD relaxed them, and then, with every mass set to 25 u, melted the middle of the stack at 5000 K, held it at 3200 K for 4.5 ps, cooled it to 1400 K in 9 ps and then to 100 K, and relaxed it. r²SCAN at 500 eV (PAW, Γ point, dipole correction) then relaxed it for up to 12 steps, towards 0.12 eV/Å. Atoms tagged 0 stayed where the potentials put them, and those tagged 2 moved as one body. The undoped stacks' and crystalline oxides' values were calculated beforehand in the DFT code, with the same PAW files. A threshold shift is the vacuum step of a blank, which is the same stack with a layer of HfO₂, less this stack's.", "check_against_measurements": "This method missed its check: for six elements, differences between mean shifts were 0.32 V off, where 0.25 was allowed and predicting no change gives 0.44. That supports a large change's direction, and not its size. The other quantities are unchecked. Measured with Sr alone, in other stacks: the most negative of five caps of unknown dose (Kirsch et al., Applied Physics Letters, 2008), whose shifts were 0.25 to 0.6 V in size (Sivasubramani et al., VLSI Symposium 2007).", "limits": "There is no silicon channel, gate metal or fixed charge, and the layer was put at the interface by hand. The potentials have no explicit long-range electrostatics. PET-MAD's energies favour large dipoles more than r²SCAN's do, so it probably exaggerates differences between layers. The slab's free faces can set its gap. The melt's height is fixed by an assumed volume for each oxide, which the added thickness mostly repeats.", "note": "This is one small glass. Its step scatters from glass to glass by 0.6 to 1.2 V, depending on the layer, so only the mean of many is a prediction. A state's shares are as the DFT code divides it among the atoms, and another division would give other shares.", "zero_of_the_shifts": "The blank only adds HfO₂ to HfO₂, which should shift nothing, yet its vacuum step lies 0.26 ± 0.05 V from that of the stack with no layer, for an unknown cause. So the zero of these shifts is unsure by about that much, and those from the blank were mostly more negative than the measured ones.", "threshold_shift_of_all_cells_V": {"mean": -0.717, "standard_error": 0.08, "cells": 128, "mean_from_the_stack_with_no_layer": -0.452}, "r2SCAN": {"vacuum_step_hafnia_less_silica_eV": 1.058, "slab_gap_eV": 3.166, "highest_filled_state_shares": {"Si": 0.0, "O": 0.95, "Hf": 0.05, "Sr": 0.0, "Mg": 0.0}, "lowest_empty_state_shares": {"Si": 0.21, "O": 0.71, "Hf": 0.0, "Sr": 0.06, "Mg": 0.02}, "threshold_shift_V": -2.975, "largest_force_left_eV_per_angstrom": 0.12, "dopants": {"Mg": {"effective_coordination_number": 3.94, "oxygen_bond_angstrom": 1.993, "share_of_its_oxygens_on_Si": 0.67, "share_of_its_oxygens_on_Hf": 0.33}, "Sr": {"effective_coordination_number": 5.0, "oxygen_bond_angstrom": 2.505, "share_of_its_oxygens_on_Si": 0.42, "share_of_its_oxygens_on_Hf": 0.63}}, "Si_O_Si_bridges": 43, "oxygens_on_one_Si": 10, "O_O_bonds": 0}, "structure_from_the_learned_potentials": {"cell_angstrom": [10.5, 10.5, 29.0], "elements": "Si Si O O Si O Si O O O O O Si O O O Si O O O O Si O O Si O O O O O Si O O O O O O Si O O Si O O O Si O O O O O O Si O Si O O O Si O Si Si O Si Si Si Si Si O Si O Si O O O O Hf O Hf O O Hf O O Hf Hf Hf O Hf Hf O Hf O O O O O O O O Hf Hf O O O Hf Hf O Hf O O O O O Hf O O Hf Hf O O O Hf O O O O O Hf O O O Hf Hf O O O O Hf Hf Hf O O O O O Sr Mg Sr Sr O O Sr O O O Mg Mg O Mg O", "tags": "1110110010101001010011110011100110001110111001110010000001111010000001102221222211111211211112222121222122122211211222111121112111222122112121211111111111111111", "positions_angstrom": [[7.43, 7.005, 13.313], [7.085, 1.993, 14.218], [9.46, 7.648, 10.201], [8.092, 8.083, 7.958], [0.254, 2.978, 9.226], [3.323, 7.967, 14.958], [3.524, 4.917, 7.984], [3.116, 3.634, 7.039], [1.204, 10.398, 9.839], [4.098, 6.416, 5.492], [2.656, 3.113, 11.487], [0.769, 2.7, 6.063], [0.308, 0.668, 10.995], [2.774, 8.664, 6.462], [2.64, 6.227, 7.625], [7.714, 1.458, 9.934], [5.498, 5.743, 6.124], [9.377, 5.062, 11.431], [1.29, 6.825, 5.536], [4.812, 10.078, 6.056], [2.818, 8.412, 10.374], [2.403, 4.352, 10.531], [7.176, 6.439, 11.726], [3.491, 0.503, 10.916], [6.309, 0.128, 6.25], [5.06, 5.32, 7.631], [3.862, 7.384, 12.494], [0.909, 4.388, 9.797], [3.594, 4.44, 9.491], [6.863, 2.955, 7.693], [2.055, 2.389, 7.019], [5.502, 2.127, 9.912], [1.326, 1.026, 12.221], [10.346, 6.828, 7.877], [1.585, 2.335, 8.577], [8.13, 5.674, 8.971], [10.269, 2.094, 10.444], [4.374, 0.513, 14.293], [3.751, 1.606, 13.261], [6.619, 6.899, 6.068], [6.78, 2.405, 10.999], [9.621, 10.266, 11.477], [5.947, 7.35, 13.985], [3.594, 10.123, 8.491], [2.75, 7.057, 6.231], [7.061, 3.97, 10.83], [2.304, 5.816, 11.187], [4.79, 9.643, 13.48], [6.418, 1.572, 5.491], [9.166, 7.465, 5.636], [6.835, 1.833, 12.498], [3.431, 10.082, 6.885], [10.021, 4.987, 6.126], [7.791, 7.989, 6.351], [2.642, 0.963, 6.521], [6.151, 4.342, 5.517], [6.517, 0.387, 7.835], [2.542, 7.402, 11.621], [8.245, 8.406, 13.055], [2.772, 9.971, 9.888], [2.831, 1.561, 11.97], [9.66, 3.036, 8.046], [7.965, 5.313, 10.751], [9.029, 7.041, 8.798], [10.364, 6.546, 6.266], [6.956, 3.012, 6.06], [6.589, 1.735, 8.721], [8.534, 3.008, 5.664], [9.867, 3.431, 6.471], [8.361, 1.127, 14.722], [4.473, 8.068, 13.849], [7.341, 9.453, 5.798], [5.99, 7.419, 23.503], [8.382, 9.168, 21.496], [3.182, 0.418, 23.45], [5.621, 3.953, 18.223], [5.661, 2.169, 21.692], [9.799, 0.415, 21.981], [5.989, 0.419, 23.503], [3.133, 9.169, 21.494], [0.348, 7.416, 18.152], [0.397, 7.694, 16.121], [6.837, 5.573, 17.554], [3.183, 2.15, 19.406], [0.131, 4.124, 17.984], [7.134, 9.168, 23.08], [1.804, 3.656, 19.124], [8.14, 2.175, 19.307], [4.548, 7.418, 21.976], [7.136, 3.496, 14.688], [5.573, 7.367, 18.139], [4.28, 8.876, 17.787], [9.533, 9.166, 17.961], [5.661, 5.668, 21.691], [3.132, 2.17, 21.494], [0.74, 0.415, 23.506], [3.132, 5.672, 21.494], [1.868, 0.615, 19.307], [8.43, 3.919, 23.455], [8.131, 5.699, 19.393], [1.885, 5.666, 23.081], [5.989, 3.92, 23.505], [0.41, 9.167, 21.693], [0.562, 9.366, 14.166], [7.135, 5.668, 23.081], [1.885, 2.166, 23.081], [9.531, 0.42, 19.884], [7.134, 2.167, 23.082], [0.74, 3.916, 23.509], [3.18, 3.918, 23.449], [4.323, 5.653, 17.89], [4.321, 7.392, 19.847], [8.382, 2.169, 21.497], [1.768, 9.3, 15.638], [1.834, 7.406, 19.571], [3.182, 7.419, 23.452], [9.798, 7.416, 21.981], [4.549, 3.919, 21.977], [9.775, 2.126, 17.908], [7.04, 2.604, 17.63], [4.266, 2.478, 17.783], [2.891, 5.623, 19.301], [0.41, 5.666, 21.694], [6.981, 3.974, 19.737], [9.52, 7.378, 19.835], [6.945, 7.368, 19.64], [0.409, 2.167, 21.696], [3.069, 9.162, 19.331], [4.293, 3.966, 19.89], [4.291, 0.378, 19.839], [0.742, 7.416, 23.506], [1.886, 9.165, 23.08], [9.798, 3.916, 21.982], [9.422, 5.796, 17.808], [8.431, 7.419, 23.456], [8.431, 0.417, 23.454], [7.105, 0.44, 19.286], [8.036, 9.166, 19.328], [4.549, 0.42, 21.978], [0.257, 0.291, 18.23], [5.66, 9.169, 21.69], [9.537, 4.009, 19.743], [8.382, 5.67, 21.496], [1.615, 9.162, 17.793], [1.035, 7.534, 12.188], [0.298, 5.912, 14.677], [0.214, 6.24, 10.874], [7.6, 9.348, 10.848], [5.569, 0.452, 17.373], [3.369, 0.183, 15.479], [5.767, 1.163, 14.835], [8.826, 9.22, 15.543], [8.3, 6.194, 14.415], [0.436, 0.462, 16.231], [10.055, 3.948, 15.971], [9.74, 1.998, 15.807], [10.162, 8.84, 12.626], [6.963, 8.774, 17.506], [7.946, 4.81, 15.864], [1.464, 5.686, 17.752]]}, "structure_after_r2SCAN": {"cell_angstrom": [10.5, 10.5, 29.0], "elements": "Si Si O O Si O Si O O O O O Si O O O Si O O O O Si O O Si O O O O O Si O O O O O O Si O O Si O O O Si O O O O O O Si O Si O O O Si O Si Si O Si Si Si Si Si O Si O Si O O O O Hf O Hf O O Hf O O Hf Hf Hf O Hf Hf O Hf O O O O O O O O Hf Hf O O O Hf Hf O Hf O O O O O Hf O O Hf Hf O O O Hf O O O O O Hf O O O Hf Hf O O O O Hf Hf Hf O O O O O Sr Mg Sr Sr O O Sr O O O Mg Mg O Mg O", "tags": "1110110010101001010011110011100110001110111001110010000001111010000001102221222211111211211112222121222122122211211222111121112111222122112121211111111111111111", "positions_angstrom": [[7.452, 6.977, 13.28], [7.106, 1.982, 14.163], [9.457, 7.638, 10.199], [8.092, 8.083, 7.958], [0.254, 2.981, 9.23], [3.328, 7.938, 14.875], [3.524, 4.917, 7.984], [3.116, 3.634, 7.039], [1.185, 10.393, 9.81], [4.098, 6.416, 5.492], [2.646, 3.102, 11.469], [0.769, 2.7, 6.063], [0.294, 0.658, 10.98], [2.774, 8.664, 6.462], [2.64, 6.227, 7.625], [7.731, 1.495, 9.901], [5.498, 5.743, 6.124], [9.382, 4.999, 11.348], [1.29, 6.825, 5.536], [4.812, 10.078, 6.056], [2.811, 8.388, 10.308], [2.406, 4.347, 10.524], [7.196, 6.426, 11.688], [3.477, 0.479, 10.894], [6.309, 0.128, 6.25], [5.06, 5.32, 7.631], [3.892, 7.403, 12.413], [0.927, 4.39, 9.765], [3.601, 4.44, 9.486], [6.863, 2.955, 7.693], [2.055, 2.389, 7.019], [5.498, 2.108, 9.897], [1.322, 1.02, 12.191], [10.346, 6.828, 7.877], [1.585, 2.335, 8.577], [8.13, 5.674, 8.971], [10.266, 2.091, 10.436], [4.411, 0.494, 14.234], [3.775, 1.594, 13.209], [6.619, 6.899, 6.068], [6.781, 2.406, 10.98], [9.604, 10.247, 11.432], [5.958, 7.307, 13.933], [3.594, 10.123, 8.491], [2.75, 7.057, 6.231], [7.019, 3.973, 10.8], [2.311, 5.803, 11.182], [4.839, 9.624, 13.422], [6.418, 1.572, 5.491], [9.166, 7.465, 5.636], [6.846, 1.789, 12.448], [3.431, 10.082, 6.885], [10.021, 4.987, 6.126], [7.791, 7.989, 6.351], [2.642, 0.963, 6.521], [6.151, 4.342, 5.517], [6.517, 0.387, 7.835], [2.545, 7.399, 11.586], [8.234, 8.395, 13.008], [2.746, 9.956, 9.874], [2.827, 1.545, 11.946], [9.66, 3.036, 8.046], [7.958, 5.292, 10.724], [9.029, 7.041, 8.798], [10.364, 6.546, 6.266], [6.956, 3.012, 6.06], [6.589, 1.735, 8.721], [8.534, 3.008, 5.664], [9.867, 3.431, 6.471], [8.379, 1.114, 14.64], [4.494, 8.051, 13.796], [7.341, 9.453, 5.798], [5.991, 7.429, 23.367], [8.383, 9.178, 21.36], [3.183, 0.428, 23.314], [5.638, 3.961, 18.085], [5.662, 2.179, 21.556], [9.8, 0.425, 21.845], [5.99, 0.43, 23.367], [3.134, 9.18, 21.358], [0.349, 7.421, 18.047], [0.371, 7.748, 16.007], [6.85, 5.576, 17.409], [3.207, 2.161, 19.279], [0.139, 4.115, 17.881], [7.135, 9.178, 22.944], [1.828, 3.66, 18.953], [8.152, 2.185, 19.182], [4.549, 7.429, 21.84], [7.137, 3.506, 14.551], [5.576, 7.369, 17.999], [4.28, 8.874, 17.647], [9.539, 9.183, 17.846], [5.662, 5.678, 21.555], [3.133, 2.18, 21.358], [0.741, 0.426, 23.37], [3.133, 5.682, 21.358], [1.888, 0.637, 19.174], [8.431, 3.93, 23.319], [8.134, 5.707, 19.268], [1.886, 5.676, 22.945], [5.99, 3.93, 23.369], [0.411, 9.178, 21.557], [0.629, 9.413, 14.042], [7.136, 5.678, 22.946], [1.886, 2.177, 22.945], [9.533, 0.437, 19.752], [7.135, 2.178, 22.946], [0.741, 3.927, 23.373], [3.182, 3.929, 23.313], [4.326, 5.659, 17.736], [4.328, 7.395, 19.696], [8.383, 2.18, 21.361], [1.767, 9.329, 15.56], [1.84, 7.393, 19.438], [3.183, 7.429, 23.316], [9.799, 7.426, 21.846], [4.55, 3.93, 21.841], [9.794, 2.128, 17.79], [7.09, 2.63, 17.484], [4.293, 2.482, 17.643], [2.906, 5.628, 19.154], [0.411, 5.677, 21.558], [6.985, 3.984, 19.605], [9.519, 7.388, 19.695], [6.948, 7.372, 19.499], [0.41, 2.177, 21.56], [3.087, 9.169, 19.205], [4.304, 3.98, 19.742], [4.308, 0.383, 19.683], [0.743, 7.427, 23.37], [1.888, 9.176, 22.944], [9.799, 3.926, 21.846], [9.434, 5.793, 17.673], [8.432, 7.429, 23.32], [8.432, 0.427, 23.318], [7.124, 0.443, 19.151], [8.045, 9.166, 19.212], [4.55, 0.43, 21.842], [0.27, 0.303, 18.13], [5.661, 9.18, 21.554], [9.546, 4.02, 19.613], [8.383, 5.681, 21.36], [1.614, 9.164, 17.697], [1.043, 7.537, 12.14], [0.448, 5.855, 14.752], [0.203, 6.232, 10.894], [7.551, 9.358, 10.897], [5.579, 0.449, 17.296], [3.397, 0.169, 15.402], [5.791, 1.156, 14.771], [8.807, 9.196, 15.499], [8.356, 6.168, 14.337], [0.48, 0.474, 16.129], [10.069, 3.926, 15.86], [9.777, 1.985, 15.702], [10.15, 8.822, 12.598], [6.98, 8.772, 17.359], [7.983, 4.768, 15.779], [1.467, 5.696, 17.578]]}, "run_times": ["melt and quench of 2 cells with the learned potential PET-MAD, 64 runs (160 atoms): 1,977 to 6,755 s each on 4 vCPUs (AMD EPYC, Intel Xeon).", "r²SCAN relaxation, 128 runs (160 atoms): 87 to 1,146 s each on 16 vCPUs (AMD EPYC, Intel Xeon).", "HSE06 single point, 4 runs (160 atoms): 406 to 487 s each on 16 vCPUs (AMD EPYC)."]}